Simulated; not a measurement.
{"formula": "EuPd2Si2", "space_group": "I4/mmm", "property": "a first look at the phonon spectrum and its stability", "method": {"name": "harmonic phonons in a learned potential, starting from the crystal as relaxed in r²SCAN", "program": "the learned potential PET-OMat", "settings": {"potential": "PET-OMat"}, "run_in": "PET-OMat", "by_quantity": ["standard entropy: PET-OMat, harmonic, on a structure that the potential relaxed and DFT didn't, at 298 K", "heat capacity: PET-OMat, harmonic, at constant volume, on a structure that the potential relaxed and DFT didn't, at 298 K", "highest phonon at Γ without LO–TO splitting: PET-OMat, harmonic, on a structure that the potential relaxed and DFT didn't"], "in_general": "The potential, and not DFT, relaxes the crystal. Force constants come from moving each atom in a supercell. A potential has no electric fields or spins, so the LO–TO splitting is missing. In PET-MAD, 14 of 217 non-magnetic crystals known at room temperature have imaginary modes, and nine in ten of the stable ones' entropies lie within 8% of measured ones (CRC Handbook; Robie and Hemingway, 1995). The potential gives the forces, and no DFT is run. Our own scripts relax the crystal, and find the force constants and frequencies at the calculated wavevectors. phonopy interpolates, and the scripts sum over its modes."}, "notes": ["Dispersion: every mode's frequency in cm⁻¹ along three lines from Γ, in the reciprocal axes of the conventional cell, up to the wave that doubles the primitive cell. A point with * is interpolated."], "structure": {"cell": {"a": 4.227, "c": 9.949}, "sites": [["Eu", "2a", 0, 0, 0], ["Pd", "4d", 0, 0.5, 0.25], ["Si", "4e", 0, 0, 0.3786]], "relaxed_in": "r²SCAN", "starting_structure": "a calculated one from the Materials Project"}, "values": {"has_no_imaginary_phonon_by_a_learned_potential": true, "lowest_optical_phonon_at_Γ_(negative_if_imaginary)_by_a_learned_potential_in_cm⁻¹": 106, "highest_phonon_at_Γ_without_the_LO_shift_by_a_learned_potential_in_cm⁻¹": 364, "lowest_phonon_among_the_waves_that_double_the_cell_(negative_if_imaginary)_by_a_learned_potential_in_cm⁻¹": 75, "most_imaginary_phonon_(negative_or_0_if_there_is_none)_by_a_learned_potential_in_cm⁻¹": 0, "top_of_the_phonon_spectrum_by_a_learned_potential_in_cm⁻¹": 364, "mean_phonon_frequency_by_a_learned_potential_in_cm⁻¹": 171, "ratio_of_the_lowest_phonon_gap's_upper_edge_to_its_lower_(1_if_there_is_no_gap)_by_a_learned_potential": 1.47, "zero-point_energy_by_a_learned_potential_in_meV_per_atom": 31.7, "vibrational_entropy_at_298_K_by_a_learned_potential_in_J/(K·mol_of_atoms)": 34.5, "harmonic_heat_capacity_at_298_K_by_a_learned_potential_in_J/(K·mol_of_atoms)": 23.3}, "notes_on_the_results": {"notes": ["Harmonic phonons in the learned potential PET-OMat, which learned PBE, from moving each atom in a supercell at least 11 Å across. The potential itself relaxed the crystal, to 18.03 Å³ per atom, and every value here is for that structure, which DFT didn't relax. PET-OMat takes no spins as input, and learned mostly from parallel ones.", "Stability: no mode is imaginary at the wavevectors that were calculated, and the interpolation finds none between them, though it can miss a weak instability to a uniform strain.", "At Γ the optical modes are at 106 (×2), 108, 120 (×2), 127, 248, 263 (×2), 279 (×2) and 364 cm⁻¹. No mode elsewhere is higher.", "On the zone's boundary, where a wave doubles the cell, the lowest mode at each point is 75 cm⁻¹ at q = (0, 0, 1), 78 cm⁻¹ at q = (1/2, 1/2, 0) and 81 cm⁻¹ at q = (1/2, 0, 1/2). The softest has 88% of its kinetic energy on Pd and 12% on Si, and moves the atoms mostly perpendicular to c. Pd moves furthest. Here q is in the reciprocal axes of the conventional cell.", "Branches, with each element's share of their kinetic energy: 9 from 0 to 158 cm⁻¹ (61% Pd, 33% Eu); 1 from 231 to 248 cm⁻¹ (82% Si, 18% Pd); 4 from 257 to 283 cm⁻¹ (92% Si); 1 from 348 to 364 cm⁻¹ (99% Si). The widest gap between them spans 73 cm⁻¹. The lowest gap runs from 158 to 231 cm⁻¹, and the frequency of its upper edge is 1.47 times that of its lower edge.", "The mean frequency is 171 cm⁻¹. By element it is 94 for Eu, 115 for Pd and 264 for Si. At 298 K the root-mean-square displacement along one axis, averaged over all directions, is 0.084 Å for Eu, 0.088 Å for Pd and 0.085 Å for Si.", "The zero-point energy is 31.7 meV per atom, and the vibrational free energy, with it, is −24 meV per atom at 298 K, −161 at 600 K and −402 at 1000 K. At 298 K the entropy is 34.5 and the heat capacity at constant volume 23.3 J/(K·mol of atoms), which is 93% of 3R. These leave out anharmonicity, thermal expansion and any part of the electrons or spins.", "Along (ζ, 0, 0), ζ = 0: 0 (×3), 106 (×2), 108, 120 (×2), 127, 248, 263 (×2), 279 (×2), 364; ζ = 1/4*: 39, 51, 79, 98, 103, 109, 110, 116, 124, 240, 260, 260, 278, 283, 360; ζ = 1/2: 76, 86, 87, 87, 90, 99, 115, 120, 122, 233, 261, 265, 272, 279, 355; ζ = 3/4*: 72, 74, 84, 89, 101, 106, 111, 113, 127, 237, 265, 266, 267, 270, 358; ζ = 1: 75 (×2), 83 (×2), 97, 108, 117 (×2), 122, 237, 265 (×2), 270 (×2), 362.", "Along (ζ, ζ, 0), ζ = 0: as above; ζ = 1/8*: 35, 37, 55, 100, 104, 110, 114, 119, 126, 243, 259, 262, 279, 281, 362; ζ = 1/4: 66, 69, 95 (×2), 97, 105, 108, 119, 132, 235, 258, 263, 277, 283, 356; ζ = 3/8*: 83, 87, 94, 94, 96, 102, 118, 133, 141, 231, 265, 266, 272, 281, 351; ζ = 1/2: 78, 84, 89, 104, 107, 111 (×2), 129, 155, 232, 267, 269, 272, 278, 348.", "Along (0, 0, ζ), ζ = 0: as above; ζ = 1/4*: 22 (×2), 38, 104 (×2), 108, 120 (×2), 126, 247, 263 (×2), 278 (×2), 363; ζ = 1/2: 43 (×2), 70, 99 (×2), 108, 119 (×2), 123, 244, 263 (×2), 276 (×2), 362; ζ = 3/4*: 62 (×2), 91 (×3), 108, 118 (×2), 121, 240, 264 (×2), 272 (×2), 362; ζ = 1: 75 (×2), 83 (×2), 97, 108, 117 (×2), 122, 237, 265 (×2), 270 (×2), 362."]}, "run_times": {"this_calculation": ["The learned potential PET-OMat, relaxation, and finite-displacement phonons in a supercell (160 atoms, 30 displacements): 22 s on 4 vCPUs (AMD EPYC).", "phonopy, phonon spectrum and thermal properties from given force constants (5 atoms): 2 s on 4 vCPUs (AMD EPYC).", "phonopy, phonon dispersion from given force constants (5 atoms): 2 s on 4 vCPUs (AMD EPYC).", "Together these used 1.7 vCPU-minutes."]}}